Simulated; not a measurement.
{"formula": "Mg2ZnN2", "space_group": "C2/m", "property": "spin–orbit splittings at the band edges", "method": {"name": "r²SCAN with spin–orbit coupling", "program": "dft", "known_error": "In our tests on 11 semiconductors with no atom heavier than tellurium, r²SCAN's split-off energies were typically 5% under the measured ones (in Carrier and Wei, arXiv:cond-mat/0403409), while its gaps are usually too narrow, and its spin splittings have had only one test against measurement (Sakano et al., arXiv:1205.3005)."}, "notes": ["The bands, and so the gap, were made self-consistent with spin–orbit coupling, with no atom moved.", "The crystal has an inversion, which with time reversal keeps every level twofold, so no band's spins are split.", "Coordinates of k are in the reciprocal axes of the conventional cell."], "caution": "The crystal's structure or ground state is in some doubt; see the notes after the results.", "values": {"r²SCAN_gap_without_the_coupling_eV": 1.06, "r²SCAN_gap_with_the_coupling_eV": 1.06, "valence_top_at": "near k = (0.29, 0.35, −0.38)", "conduction_bottom_at": "Γ", "valence_spin_splitting_meV": 0, "valence_spin_splitting_coefficient_α_eV_Å": 0, "conduction_spin_splitting_meV": 0, "conduction_spin_splitting_coefficient_α_eV_Å": 0}, "structure": {"cell": {"a": 11.135, "b": 3.872, "c": 7.379, "beta": 123.53}, "sites": [["Mg", "4i", 0.0535, 0, 0.2299], ["Mg", "4i", 0.3368, 0, 0.999], ["Zn", "4i", 0.3595, 0, 0.3826], ["N", "4i", 0.18, 0, 0.0995], ["N", "4i", 0.476, 0, 0.6911]], "relaxed_in": "r²SCAN", "starting_structure": "a calculated one from the Alexandria database"}, "ground_state": {"method": "r²SCAN", "program": "dft", "energy_above_hull_meV_per_atom": 67, "magnetic_order": "none"}, "notes_on_the_results": {"notes": ["Without the coupling, neither edge is a threefold level that lies clear of the other bands, so no split-off energy is given.", "The remaining notes are on the crystal's structure and ground state.", "The crystal lies 67 meV per atom above another structure of this formula, one from our own calculations in space group I4/mmm.", "At its size, the gap in r²SCAN is typically 20 to 40% too narrow, by our tests, and can be under half the real one."]}, "run_times": {"this_property": ["r²SCAN+SOC single point with band energies (10 atoms, 72 k-points, with a search for the band edges over many further k-points): 8 s on 16 vCPUs (AMD EPYC)."]}}